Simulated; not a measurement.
{"formula": "C26H26Br2O2P2", "space_group": "P-1", "property": "refractive index and optical absorption", "method": {"name": "r²SCAN+rVV10 by independent particles, moved to HSE06's gap, without excitons, local fields, phonons or spin–orbit coupling", "program": "dft", "known_error": "In our tests on three crystals of molecules or rare-gas atoms the refractive index was 6 to 9% too high, partly because their relaxed cells are denser than the measured ones."}, "notes": ["Local fields, which are strong in a molecule or a molecular ion, would lower the index most along its bonds, and can halve the birefringence, though they hardly changed a carbonate's.", "The onsets rest on HSE06's gap, which is too narrow in such crystals, and leave out excitons, which lower a real edge and so take back much of that error, or reverse it. In our two tests, that gap lay 0.3 and 0.4 eV above the measured edge of absorption.", "Coordinates of k are in the reciprocal axes of the conventional cell.", "The remaining notes are on the crystal's structure and ground state.", "In a crystal of molecules, the gap in r²SCAN+rVV10 was typically 35 to 45% narrower than by G₀W₀ in our tests."], "caution": "Some of these results are doubtful; see the notes after them.", "values": {"refractive_index_at_long_wavelengths": 1.78, "electronic_permittivity": 3.18, "refractive_index_at_589_nm": 1.83, "refractive_index_at_589_nm_by_polarisation": {"at 26° from c": 1.7, "at 34° from a": 1.83, "at 11° from b": 1.94}, "birefringence_at_long_wavelengths": 0.216, "birefringence_at_589_nm": 0.238, "abbe_number": 25, "onset_of_direct_absorption_at_1_per_μm_eV": 4.41, "onset_above_band_gap_eV": 0.11, "onset_of_direct_absorption_at_10_per_μm_eV": 5.23, "direct_absorption_at_589_nm_per_μm": 0, "efficiency_of_an_ideal_solar_cell_0.5_μm_thick_by_direct_absorption_percent": 0.0}, "structure": {"cell": {"a": 6.79, "b": 9.045, "c": 10.657, "alpha": 109.89, "beta": 92.91, "gamma": 98.29}, "sites": [["C", "2i", 0.0329, 0.3298, 0.3125], ["C", "2i", 0.0393, 0.5295, 0.6706], ["C", "2i", 0.0531, 0.0573, 0.5676], ["C", "2i", 0.0897, 0.7984, 0.6705], ["C", "2i", 0.1191, 0.2884, 0.8821], ["C", "2i", 0.1316, 0.1271, 0.8527], ["C", "2i", 0.2327, 0.4032, 0.9935], ["C", "2i", 0.2331, 0.5166, 0.6372], ["C", "2i", 0.2834, 0.7852, 0.6348], ["C", "2i", 0.2526, 0.0816, 0.9383], ["C", "2i", 0.354, 0.6439, 0.6183], ["C", "2i", 0.3582, 0.3579, 0.076], ["C", "2i", 0.3656, 0.1975, 0.0497], ["H", "2i", 0.0006, 0.172, 0.5954], ["H", "2i", 0.0199, 0.3236, 0.8187], ["H", "2i", 0.0606, 0.5696, 0.3188], ["H", "2i", 0.1831, 0.3193, 0.286], ["H", "2i", 0.2261, 0.5287, 0.0165], ["H", "2i", 0.2164, 0.0807, 0.5681], ["H", "2i", 0.3002, 0.9632, 0.2951], ["H", "2i", 0.2914, 0.4074, 0.6254], ["H", "2i", 0.2592, 0.9566, 0.9175], ["H", "2i", 0.3781, 0.8835, 0.6194], ["H", "2i", 0.4478, 0.4496, 0.1618], ["H", "2i", 0.5039, 0.6338, 0.5901], ["H", "2i", 0.5419, 0.8375, 0.8831], ["P", "2i", 0.0029, 0.9821, 0.7012], ["O", "2i", 0.228, 0.0562, 0.2943], ["Br", "2i", 0.4102, 0.7776, 0.3092]], "relaxed_in": "r²SCAN+rVV10", "starting_structure": "a measured one from the Crystallography Open Database"}, "ground_state": {"method": "r²SCAN+rVV10", "program": "dft", "energy_above_hull_meV_per_atom": 138, "magnetic_order": "none"}, "notes_on_the_results": {"notes": ["Every transition is moved up by 0.82 eV, which makes the least direct gap 4.29 eV, as in HSE06. That is also its band gap.", "The transition across r²SCAN+rVV10's least direct gap, at the zone-boundary point k = (0.5, −0.5, 0), is weak: its Kane energy 2|p|²/m is 0.01 eV, as a mean over polarisations. The first transition at that point whose mean Kane energy is 1 eV or more lies 0.97 eV higher.", "Some polarisation reaches 1 per μm at 4.37 eV, and at 4.57 eV all of them do, a spread of 0.19 eV. The first polarisation lies at 44° from c and the last at 38° from b, 83° apart.", "Up to 11 eV, the mean ε₂, smoothed by 0.1 eV, has 5 peaks, of which the lowest in energy and the most prominent are 0.70 at 4.7 eV, 5.3 at 5.6 eV, 5.1 at 6.1 eV and 2.1 at 9.4 eV.", "Spin–orbit coupling, which is left out, narrows the band gap by 0.07 eV, and may move the onsets by as much.", "The remaining notes are on the crystal's structure and ground state.", "The crystal's relaxation moved far from the starting structure."]}, "run_times": {"this_property": ["HSE06 single point with band energies (58 atoms, 12 k-points, bands at 6 k-points): 24 s on 32 vCPUs (Intel Xeon).", "r²SCAN+rVV10 single point with independent-particle optics (58 atoms, 36 k-points, 227 bands, k·p interpolation between the k-points): 40 s on 16 vCPUs (AMD EPYC).", "r²SCAN+rVV10 single point with independent-particle optics (58 atoms, 36 k-points, 1 k-point for the optics, 83 empty bands): 21 s on 16 vCPUs (AMD EPYC).", "Together these used 29 vCPU-minutes."]}}